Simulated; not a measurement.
{"formula": "IrBrCl6", "space_group": "C2/c", "property": "orbital make-up of the electronic states", "method": {"name": "r²SCAN+rVV10, with Löwdin's projections of the states", "program": "our DFT code", "known_error": "In our tests on 61 crystals, our DFT code and VASP agreed within 0.05 eV on a centre and 1 point on a share nine times in ten, but another choice of orbitals often changes a share by 10 to 60% of itself, and typically moves a centre by 0.1 eV, or by 0.3 for an early metal's d and 0.7 for a metal's p."}, "notes": ["Our DFT code projects the states on free atoms' orbitals, made orthogonal by Löwdin's method, and our own script averages over energy, so counts and shares are approximate.", "A shell's centre is the mean energy of the middle 80% of its filled states, over all its element's atoms, and its marks are the means around their 10% and 90% points. Its count includes its share of the bonds, so a formally empty shell has one too.", "Energies are from the valence-band top, and states are counted down to −12 eV, or −17 for Br 4p and Cl 3p. A shell may have gaps between its marks, so its centre is a mean and needn't be a level. Weight in a distant band can pull a mark far out, and the centre too.", "The shares of the highest filled and the lowest empty state are means over any states that are degenerate with them. Those within 0.3 eV can differ, since a flatter band nearby can outweigh that state.", "The rest of the states lies in shells that aren't named, such as most elements' outer s, or in no orbital, as between the atoms. Most metals' empty p shells aren't projected on, so their neighbours' counts and shares take in part of that weight.", "These states are calculated without spin–orbit coupling, which would split Br 4p and Ir 5d.", "The remaining notes are on the crystal's structure and ground state.", "Without a U, the gap in r²SCAN+rVV10 of a compound with moments on an open d shell can be several times too narrow.", "The magnetic orders were compared without spin–orbit coupling, which is strong on Ir, and can change which is lowest.", "r²SCAN+rVV10 can choose the wrong magnetic order, or give one to a crystal that really has none."], "caution": "The crystal's structure or ground state is in some doubt; see the notes after the results.", "values": {"filled_shells": {"Ir 5d": {"electrons_per_atom": 6.9, "centre_eV": -3.89, "lower_mark_eV": -5.6, "upper_mark_eV": -0.5}, "Br 4p": {"electrons_per_atom": 4.8, "centre_eV": -2.16, "lower_mark_eV": -6.0, "upper_mark_eV": -0.6}, "Cl 3p": {"electrons_per_atom": 5.2, "centre_eV": -2.58, "lower_mark_eV": -5.4, "upper_mark_eV": -0.7}}, "shares_within_0.3_eV_of_the_valence_band_top_percent": {"Cl 3p": 65, "Ir 5d": 29, "Br 4p": 5, "the rest": 1}, "shares_within_0.3_eV_of_the_conduction_band_bottom_percent": {"Cl 3p": 53, "Ir 5d": 42, "Br 4p": 5, "the rest": 1}, "shares_of_the_highest_filled_state_percent": {"Cl 3p": 63, "Ir 5d": 31, "Br 4p": 5, "the rest": 1}, "shares_of_the_lowest_empty_state_percent": {"Cl 3p": 49, "Ir 5d": 42, "Br 4p": 9, "the rest": 1}}, "structure": {"cell": {"a": 10.433, "b": 6.563, "c": 12.707, "beta": 110.27}, "sites": [["Ir", "4c", 0.25, 0.25, 0], ["Br", "4e", 0, 0.4576, 0.25], ["Cl", "8f", 0.0292, 0.2503, -0.0065], ["Cl", "8f", 0.187, 0.0678, 0.8355], ["Cl", "8f", 0.2145, 0.5549, 0.9007]], "relaxed_in": "r²SCAN+rVV10", "starting_structure": "a calculated one from the Alexandria database"}, "ground_state": {"method": "r²SCAN+rVV10", "program": "our DFT code", "energy_above_hull_meV_per_atom": 26, "magnetic_order": "antiferromagnetic"}, "notes_on_the_results": {"notes": ["The remaining notes are on the crystal's structure and ground state.", "The crystal's relaxation moved far from the starting structure.", "The ground state's band edges weren't searched for again with spin–orbit coupling, so its gap with that may be too wide."]}, "run_times": {"this_property": ["Our DFT code, r²SCAN+rVV10 single point with density of states (32 atoms, 45 k-points, 270-point k-mesh for the density of states, spin-polarised): 2.4 min on 16 vCPUs (Intel Xeon)."]}}